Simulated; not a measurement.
{"formula": "MgSe", "space_group": "P6_3mc", "property": "point defect", "of": {"defect": "interstitial Se"}, "method": {"name": "HSE06 supercell at one k-point, with the atoms held where r²SCAN+rVV10 left them after a search in PBEsol, and corrected for its size", "program": "VASP 6.6.1, with our DFT code for the band gap and the permittivities, and pydefect 0.10.1 for the correction", "known_error": "This sort of defect wasn't checked systematically, but donors' levels deeper than 0.1 eV were 0.3 eV from measured ones on average, and anion vacancies' 0.5 eV."}, "notes": ["Charges from +4 to −2 were calculated, in a supercell of 48 atoms whose images lie 10.8 Å apart. There, at one mean-value k-point, away from Γ, VASP relaxed 27 defect structures with PBEsol, and then, with r²SCAN+rVV10, the best at each charge that the defect held. A relaxation stops, often at its first step in the second functional, once it is predicted to gain under 4 meV more in the first or 8 meV in the second, and that gain is counted. One that runs out of steps may have up to 50 meV left. The size correction (after Kumagai and Oba) uses a static permittivity of 6.5 to 7.0 by axis.", "VASP then ran HSE06 on six of the defect's structures and on the perfect cell, with the atoms held. Those are the states that were stable in r²SCAN or might become so, and the hybrid hasn't tested any other charge. The valence-band top is the perfect cell's highest level, moved by r²SCAN's step from its k-point to the true top, and the gap of 3.7 eV is HSE06's by our DFT code.", "Each charge's spin was chosen in PBEsol, at a k-point that splits degenerate levels, so a higher one may be the true one. Only the nearest neighbours are listed, so longer bonds may be left out.", "The remaining notes are on the crystal's structure and ground state.", "A real form can lie above another if it is made at high pressure or temperature. DFT can also misrank two forms, as r²SCAN puts rutile above anatase, and hcp Co above bcc.", "The gap in r²SCAN+rVV10 is typically 20 to 30% too narrow, by our tests."], "caution": "Some of these results are doubtful; see the notes after them.", "values": {"host_band_gap_eV": 3.69, "stable_charges": [2, 1, 0, -2], "transition_levels": [{"charges": "+2/+1", "above_valence_band_eV": 0.49, "below_conduction_band_eV": 3.19}, {"charges": "+1/0", "above_valence_band_eV": 0.61, "below_conduction_band_eV": 3.08}, {"charges": "0/-2", "above_valence_band_eV": 2.76, "below_conduction_band_eV": 0.92}]}, "structure": {"cell": {"a": 4.208, "c": 6.791}, "sites": [["Mg", "2b", "1/3", "2/3", 0], ["Se", "2b", "1/3", "2/3", 0.3787]], "relaxed_in": "r²SCAN+rVV10", "starting_structure": "a calculated one from the Materials Project"}, "ground_state": {"method": "r²SCAN+rVV10", "program": "our DFT code", "energy_above_hull_meV_per_atom": 19, "magnetic_order": "none"}, "notes_on_the_results": {"notes": ["As the Fermi level rises through the gap, the defect's charge goes from +2 to +1, then 0, then −2. (+2/+1) lies 0.49 eV above the valence-band top and 3.19 eV below the conduction-band bottom. (+1/0) lies 0.61 eV above the valence-band top and 3.08 eV below the conduction-band bottom. (0/−2) lies 2.76 eV above the valence-band top and 0.92 eV below the conduction-band bottom. It takes more than one electron at once (negative U), and there the charge −1 lies 0.45 eV higher.", "Counting from the valence-band top, the study from r²SCAN+rVV10's energies, in the same gap, has (+2/+1) at 0.43 eV; (+1/0) at 0.66 eV; (0/−2) at 2.71 eV.", "At a charge of −2, it has 6 Mg at 2.65 to 2.70 Å and 3 Se at 3.17 Å. At a charge of 0, it has 1 Se at 2.41 Å and 3 Mg at 2.50 to 2.69 Å, and one Se atom has moved 1.3 Å away from it. At a charge of +1, with one unpaired electron and 70% of the atoms' spin on two Se, it has 1 Se at 2.34 Å and 2 Mg at 2.59 to 2.77 Å, and one Se atom has moved 1.3 Å away from it. At a charge of +2, it has 3 Se at 2.42 to 2.93 Å and 1 Mg at 2.54 Å, and one Mg atom has moved 1.6 Å away from it.", "At a charge of +4 and +3 at least one starting structure didn't settle, or rearranged the whole cell, and is left out.", "The charge +1 is stable by only 0.06 eV, which is within this method's error, so it may not be stable at all. HSE06 often makes so wide a gap too narrow, by a few tenths of an eV or, in the widest, by over 2 eV, so levels may lie further from one edge or both than is given, and one just inside the true gap may be missed.", "The remaining notes are on the crystal's structure and ground state.", "The crystal lies 19 meV per atom above another structure of this formula, a measured one (COD 9008673) in space group Fm-3m."]}, "run_times": {"this_property": ["Our DFT code, r²SCAN single point, 2 runs (4 atoms): 3 s (144 k-points) and 4 s (486 k-points) on 4 vCPUs (AMD EPYC).", "Our DFT code, r²SCAN single point with band energies, 3 runs (4 atoms): from 2 s (144 k-points, bands at 3 k-points) to 5 s (144 k-points, bands at 64 k-points) on 4 vCPUs (AMD EPYC), summing to 10 s.", "Our DFT code, HSE06 single point with band energies (4 atoms, 75 k-points, bands at 1 k-point): 11 s on 16 vCPUs (Intel Xeon).", "Our DFT code, r²SCAN DFPT Γ-point phonons, permittivity and Born charges with their ground state (4 atoms, 144 k-points, 144-point k-mesh for the field's response in a reduced basis): 48 s on 4 vCPUs (AMD EPYC).", "pydefect, finite-size charge corrections, 39 runs: 2 to 3 s each on 4 vCPUs, summing to 86 s.", "Its runs, timed or not, include those on the perfect crystal, and the semilocal search for the defect's structures."]}}